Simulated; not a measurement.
{"formula": "Cu3TeS", "space_group": "P2_1/m", "property": "optical response and colour of a metal", "method": {"name": "r²SCAN+rVV10", "program": "dft", "known_error": "In our tests on 21 metals, its reflectance near 633 nm missed the measured one by 4 percentage points in the median, but by 19 to 28 in copper, TiN and AuAl₂, and in an earlier test by 38 in VN."}, "notes": ["The spectrum is that of independent particles, without local fields or spin–orbit coupling. The free electrons' damping isn't calculated, but taken as 0.1 eV. The transitions between bands are smeared by 0.1 eV, and their lifetimes, which would smooth peaks and dips, are left out.", "A reflectance is a flat surface's at normal incidence, and the colour is that of its mirror reflection in daylight. They and ε are means over polarisations. The film is free-standing and has that mean ε, and the sunlight is AM1.5G. The sphere is far smaller than the wavelength, and a value for a range is a mean over photon energy. The dip is the lowest clear local minimum from 390 to 750 nm, and its place is only rough.", "r²SCAN+rVV10 puts the filled d bands of Cu too high, so any transitions from them begin too low, in a true metal by some tenths of an eV.", "The lowest plasmon is taken as the first energy at which ε₁ rises through zero with an ε₂ under 2, or under 5 if that zero is sharp. The strongest peak of energy loss can lie far higher."], "caution": "The crystal's structure or ground state is in some doubt; see the notes after the results.", "values": {"unscreened_plasma_energy_of_free_electrons_eV": 2.87, "least_unscreened_plasma_energy_over_polarisations_eV": 1.82, "polarisation_of_plasmon_and_onset": "in the direction in which the crystal conducts best", "lowest_plasmon_eV": 1.93, "interband_onset_eV": null, "width_of_clear_window_above_plasmon_eV": 0.0, "reflectance_percent": {"450 nm": 29, "550 nm": 20, "633 nm": 17, "650 nm": 21}, "permittivity_at_633_nm": {"ε1": 3.2, "ε2": 2.6}, "dip_in_reflectance": {"wavelength_nm": 610, "reflectance_percent": 15}, "interband_ε2": {"0.5 eV": 33, "0.75 eV": 20, "1 eV": 8.5, "1.25 eV": 4.5, "1.5 eV": 3.8, "2 eV": 2.3, "3 eV": 6.6, "5 eV": 7.7}, "colour_CIELAB": {"L*": 52, "a*": 0, "b*": -16, "C*": 16}, "sunlight_absorbed_by_an_opaque_piece_percent": 60, "daylight_through_a_10_nm_film_percent": 73, "width_of_hyperbolic_range_eV": 0.28, "absorption_of_a_small_sphere_in_water_um2_per_um3": {"400 to 700 nm": 9.3, "700 to 1350 nm": 16}, "mean_interband_ε2_from_800_to_2500_nm": 12}, "structure": {"cell": {"a": 5.409, "b": 4.105, "c": 8.151, "beta": 90.73}, "sites": [["Cu", "2e", 0.0055, 0.25, 0.3075], ["Cu", "2e", 0.4966, 0.25, 0.3069], ["Cu", "2e", 0.5769, 0.25, 0.8832], ["Te", "2e", 0.2446, 0.25, 0.604], ["S", "2e", 0.2419, 0.25, 0.0852]], "relaxed_in": "r²SCAN+rVV10", "starting_structure": "a calculated one from the Alexandria database"}, "ground_state": {"method": "r²SCAN+rVV10", "program": "dft", "energy_above_hull_meV_per_atom": 78, "magnetic_order": "none"}, "notes_on_the_results": {"notes": ["The free electrons' plasma energy is 2.87 eV (4.1 along b, 2.2 at 15° from a and 1.8 at 15° from c). The plasmon is given for light polarised in the direction in which the crystal conducts best. With the transitions between bands, the lowest plasmon lies at 1.93 eV, where that polarisation's ε₁ rises through zero and ε₂, with the free electrons' part, is 1.4.", "Up to 8 eV, the mean ε₂ of the transitions between bands has local peaks of 13 at 4.0 eV and 7.7 at 7.0 eV. For light polarised in the direction in which the crystal conducts best, the ε₂ of the transitions between bands is already over 1 at 0.3 eV, the lowest energy that is looked at, so no onset is given. It is over 1 at the plasmon, so no clear window, in which it would stay under 1, opens there.", "At 633 nm, by axis, ε is 0.45 + 1.4i along b, 3.6 + 4.1i at 32° from a and 5.6 + 2.3i at 31° from c. Depending on the polarisation, the reflectance runs from 12 to 24%, a contrast of 12 points.", "Between 0.5 and 5 eV, a small sphere of it in water absorbs with its most prominent peak at 1.74 eV, where its cross-section for each volume is 31 μm² per μm³ and ε is −2.8 + 2.4i for the polarisation that absorbs most. By 5 eV that cross-section has risen further, to 57. The sphere's plasmon needs ε₁ near −3.5 and a small ε₂.", "From 1.33 eV to 1.61 eV the crystal is hyperbolic: ε₁ is negative for one polarisation and positive for another, and in both larger in size than ε₂. The loss matters least at 1.48 eV, where ε is −6.6 + 3.2i along b and 6.5 + 5.2i along c. Its lower end is set by the positive ε₁, and just beyond it ε is 4.3 + 4.4i at 5° from c. Its upper end is set by the positive ε₁, and just beyond it ε is 7.0 + 7.0i nearly perpendicular to the ab plane.", "The remaining notes are on the crystal's structure and ground state.", "The crystal's relaxation moved far from the starting structure.", "The crystal's strongest bonds, judged by their lengths, formed layers before its relaxation, and now form a three-dimensional network.", "Started from a learned potential's guess instead, DFT relaxes the crystal into another form, with space group P2_1/m and 18.81 Å³ per atom, which is 19 meV per atom lower, and which the energy above the hull doesn't count."]}, "run_times": {"this_property": ["r²SCAN+rVV10 single point with independent-particle optics (10 atoms, 320 k-points, 160-point k-mesh for the optics, 134 bands, k·p interpolation between the k-points): 39 s on 16 vCPUs (AMD EPYC)."]}}